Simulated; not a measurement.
{"formula": "Ti5VZn2", "space_group": "I4/mmm", "property": "magnetic ground state among collinear orders", "method": {"name": "r²SCAN", "program": "dft", "known_error": "On metals of V to Ni other than oxides and halides in our tests, it told rightly whether a magnet has a net moment or is an antiferromagnet in 82 of 96, made strong magnets' net moments 14% too large on average, and gave moments to 13 of 22 that have no magnetic order. Its competing phases and elements may have used any of our builds. Put on one zero, their energies agreed within 0.13 meV per atom in nine of ten, but about one magnetic run in fifty ended in another state."}, "notes": ["The moments are spins alone, and a site's is that within a sphere whose radius is about 0.4 of its atom's shortest bond.", "A label such as Ti1 counts that element's sites, in the structure's order.", "The polarisation is averaged over about 0.1 eV.", "Moments that are too large can reverse the polarisation's sign, as they do in iron.", "In our tests r²SCAN made most magnetic metals' net moments too large, a few by over half. A weak moment can be several times too large, and even a large one may not be real."], "caution": "Some of these results are doubtful; see the notes after them.", "structure": {"cell": {"a": 3.875, "c": 17.158}, "sites": [["Ti", "2a", 0, 0, 0], ["Ti", "8g", 0, 0.5, 0.1312], ["V", "2b", 0, 0, 0.5], ["Zn", "4e", 0, 0, 0.2498]], "relaxed_in": "r²SCAN", "starting_structure": "a calculated one from the Alexandria database"}, "values": {"magnetic_order": "ferrimagnetic", "kind_of_order_is_decided_in_this_method": true, "net_moment_μB_per_formula_unit": 2.06, "magnetisation_T": 0.19, "site_moments_μB": {"Ti1": -0.13, "Ti2": 0.81, "V": -1.7}, "spin_polarisation_at_fermi_level_percent": 19, "list_of_orders": [{"order": "the ground state's order (spins opposed in none of the Ti2–Ti2 pairs at 2.74 Å, all of the Ti2–V pairs at 2.97 Å, none of the Ti2–Ti2 pairs at 4.08 Å and none at 4.50 Å)", "energy_meV_per_magnetic_atom": 0}, {"order": "spins opposed in none of the Ti2–Ti2 pairs at 2.74 Å, all of the Ti2–V pairs at 2.97 Å, all of the Ti2–Ti2 pairs at 4.08 Å and none at 4.50 Å", "energy_meV_per_magnetic_atom": 6.9}, {"order": "spins opposed in half of the Ti2–Ti2 pairs at 2.74 Å, half of the Ti2–V pairs at 2.97 Å, all of the Ti2–Ti2 pairs at 4.08 Å and all at 4.50 Å (0.5 μB on Ti)", "energy_meV_per_magnetic_atom": 181}]}, "ground_state": {"method": "r²SCAN", "program": "dft", "energy_above_hull_meV_per_atom": 45}, "notes_on_the_results": {"notes": ["By their coarse meshes of k-points, the list's energies can be several meV off.", "This is the lowest state found from 15 collinear starts. The list's distances and energies, per V, are from rougher runs with fewer k-points, on the structure relaxed from parallel spins. Some spins of a parallel start turned over by themselves, so there is no relaxed parallel state to compare with. The list leaves out further states, from +183 up."]}}